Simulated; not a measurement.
{"formula": "MgRh2O4", "space_group": "Fd-3m", "property": "Seebeck coefficient against doping and temperature", "of": {"carriers": "electrons"}, "method": {"name": "Boltzmann equation at a constant relaxation time, on r²SCAN's bands with spin–orbit coupling", "program": "The DFT code and BoltzTraP2 26.3.1"}, "notes": ["BoltzTraP2 interpolated the bands from 55 k-points that symmetry leaves distinct, and misses further points near the edges by about 1 meV.", "Each mass is that of one parabolic band with as many electrons and the same conductivity or Seebeck coefficient.", "While one sign of carrier conducts, the coefficient depends on how the relaxation time changes with energy, and not on its length. The second set of values has scattering in proportion to the density of states, which in doped crystals missed measurements by more, nearly always falling short, and sometimes had the wrong sign.", "Doping only moves the Fermi level in the static crystal's bands, which is crude at 10²¹ per cm³. Phonon drag and polarons are left out, and whether the crystal can be so doped or so heated isn't calculated.", "The remaining notes are on the crystal's structure and ground state.", "In our tests on compounds of Rh, Ir, Pd, Pt or Au with oxygen or a halogen, the gap in r²SCAN was typically 30 to 50% narrower than HSE06's, which may itself be too wide."], "caution": "Some of these results are doubtful; see the notes after them.", "structure": {"origin_choice": 2, "cell": {"a": 8.548}, "sites": [["Mg", "8a", 0.125, 0.125, 0.125], ["Rh", "16d", 0.5, 0.5, 0.5], ["O", "32e", 0.26, 0.26, 0.26]], "relaxed_in": "r²SCAN", "starting_structure": "a measured one from the Crystallography Open Database"}, "values": {"net_doping_per_cm3": [1e+18, 1e+19, 1e+20, 1e+21], "seebeck_coefficient_microvolt_per_K": {"300 K": [-593, -395, -205, -65], "600 K": [-685, -486, -291, -120], "900 K": [-738, -540, -344, -161]}, "seebeck_coefficient_with_scattering_by_density_of_states_microvolt_per_K": {"300 K": [-543, -346, -160, -35], "600 K": [-630, -432, -238, -71], "900 K": [-679, -482, -285, -105]}, "conductivity_over_relaxation_time_1e18_per_ohm_m_s": {"300 K": [0.042, 0.42, 4.1, 37], "600 K": [0.039, 0.39, 3.8, 35], "900 K": [0.036, 0.35, 3.5, 32]}, "undoped_seebeck_coefficient_microvolt_per_K": {"900 K": -872}, "undoped_seebeck_coefficient_with_scattering_by_density_of_states_microvolt_per_K": {"900 K": -901}, "undoped_conductivity_over_relaxation_time_1e18_per_ohm_m_s": {"900 K": 0.0026}, "undoped_carriers_of_each_sign_per_cm3": {"900 K": 7e+16}, "fermi_level_above_the_conduction_band_bottom_eV": {"300 K": [-0.12, -0.05, 0.01, 0.15], "600 K": [-0.29, -0.17, -0.04, 0.13], "900 K": [-0.48, -0.3, -0.12, 0.1]}, "conductivity_mass_in_electron_masses": {"300 K": [0.68, 0.68, 0.68, 0.76], "600 K": [0.73, 0.73, 0.73, 0.8], "900 K": [0.8, 0.8, 0.81, 0.87]}, "seebeck_mass_in_electron_masses": {"300 K": [2.2, 2.2, 2.2, 2.2], "600 K": [2.2, 2.2, 2.2, 2.3], "900 K": [2.2, 2.2, 2.2, 2.3]}, "highest_power_factor_over_relaxation_time_1e10_W_per_m_K2_s": {"300 K": 20, "600 K": 51, "900 K": 83}, "doping_at_that_power_factor_per_cm3": {"300 K": 3e+20, "600 K": 7e+20, "900 K": 1e+21}, "seebeck_coefficient_at_that_power_factor_microvolt_per_K": {"300 K": -131, "600 K": -142, "900 K": -161}, "gap_of_these_bands_eV": 1.59}, "ground_state": {"method": "r²SCAN", "program": "dft", "energy_above_hull_meV_per_atom": 0, "magnetic_order": "none"}, "notes_on_the_results": {"notes": ["The bands have a gap of 1.59 eV, against a gap of 1.59 eV without spin–orbit coupling.", "Within 0.3 eV of their bottom, the conduction bands have minima at X (3 valleys, shared by 2 bands). Valleys with a barrier of under 15 meV between them count as one.", "The undoped values hang on the gap, and the coefficient above all on the assumption that electrons and holes have the same relaxation time. At 900 K they hold only for a perfect crystal, since a real one's defects can outnumber so few carriers. At 900 K the coefficient can be tens of μV/K off, since the sums count no state over 18 kT from the Fermi level. At 300 and 600 K the gap is too wide for the sums to give them.", "The highest power factor is sought among the dopings of 10¹⁷ to 10²¹ per cm³ that give the coefficient the carriers' own sign, and leave the Fermi level within 0.5 eV of the gap. At 900 K it is still rising at one of those limits.", "The remaining notes are on the crystal's structure and ground state.", "Learned potentials relaxed some other structures of this formula and put them higher, and DFT didn't calculate them, so one may still be lower."], "on_the_method": {"known_error": "In our only tests with gaps over 1 eV in r²SCAN, on three oxides and TiCoSb, whose gaps reach 2.2 eV, it fell short of all 14 measured coefficients, typically by a third."}}, "run_times": {"this_property": ["r²SCAN+SOC single point with band energies, 3 runs (14 atoms, 4×4×4 k-mesh): from 8 s (bands at 16 k-points) to 11 s (bands at 40 k-points) on 16 vCPUs (AMD EPYC), summing to 27 s.", "BoltzTraP2, band interpolation and Boltzmann transport (14 atoms, 19 bands, 55 irreducible k-points): 8 s on 4 vCPUs (AMD EPYC).", "BoltzTraP2, band interpolation and search for valleys (14 atoms, 19 bands, 55 irreducible k-points): 3 s on 4 vCPUs (AMD EPYC).", "Together these used 7.9 vCPU-minutes."]}}